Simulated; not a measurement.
{"material": "amorphous Sb₅Se₇₂Te₂₃", "family": "infrared chalcogenide glasses", "design": {"base": "Se", "second": "Te", "second_percent": 23, "third": "Sb", "third_percent": 5, "fourth": null, "fourth_percent": 0}, "nominal_atomic_percent": {"Sb": 5.0, "Se": 72.0, "Te": 23.0}, "method": "One cell of this glass. A learned potential (a NEP) made a melt of about 100 atoms at 1400 K. The DFT code then cooled it on r²SCAN+rVV10's own forces, from 1200 to 300 K at 14 K/ps under 0.3 GPa, at Γ, with large-core PAW datasets, a cutoff of 300 eV, a smearing of 0.15 eV, steps of 10 fs and a loose convergence of the electrons. It then relaxed the atoms and the volume at 0 K, with its usual datasets. One cell's values scatter about the glass's. The load was chosen to bring six trial glasses near their measured densities when a learned potential cooled them. So fast a quench leaves more disorder than a real glass has, and the composition may really crystallise or unmix. The DFT code calculated the cells in r²SCAN+rVV10 at Γ, without spin. A cell counts as relaxed if no force is over 0.15 eV/Å. A learned potential proposes how the ions follow a strain or a field, and directions in which it slides are pinned. That can leave one cell's modulus a fifth too high. The moduli are Voigt's averages, an upper bound. Neighbours are counted within 0.4 Å of the sum of their covalent radii but not across four-membered rings, and their means are over the atoms. The mean bond length averages each kind of bond's median. The formation energy is from the elements' crystals, in the same build and at the same cutoff but on their own k-meshes, with no correction. The electrons' responses are plain r²SCAN's. ε∞ and the Born charges are by perturbation theory, on a shifted 2×2×2 mesh. The spectrum is the DFT code's, of independent electrons on a 2×2×2 mesh, with the empty bands raised by HSE06's shift. Tauc's line is fitted where α is 100,000 to 400,000 per cm. The index is at 1550 nm, from that spectrum alone. The index leaves out the defects' absorption, below the Tauc gap or under 0.25 eV in r²SCAN. From that cut up to the foot of the range of Tauc's fit, or to 0.2 eV above the cut if that is higher, ε₂ is capped by a curve of Tauc's form, (1 − cut/E)², which is scaled to meet the spectrum there, so that ε₂ falls to zero with no step. That shape is a choice. The cut, and the share of ε₂ that the cap keeps, are the whole glass's. A nearly gapless cell's index can be a fifth from the others'. In plain r²SCAN this cell's gap is 0.98 eV at Γ, but 0.85 eV on the spectrum's mesh, so a gap at Γ overstates its band gap.", "check_against_measurements": "None of these values has been checked against measurements.", "atoms_in_the_cell": {"Sb": 6, "Se": 73, "Te": 23}, "density_g_per_cm3": 4.703, "youngs_modulus_gpa": null, "mean_coordination": 2.098, "mean_bond_length_angstrom": 2.504, "formation_energy_ev_per_atom": 0.05, "static_dielectric_constant": 12.889, "refractive_index": 3.054, "tauc_gap_ev": null, "bulk_modulus_gpa": null, "shear_modulus_gpa": null, "electronic_dielectric_constant": 9.378, "hse06_gap_between_levels_at_gamma_ev": 1.404, "failures": [], "structure_relaxed_by_dft": {"cubic_cell_side_angstrom": 14.932, "positions_angstrom": {"Sb": [[3.654, 12.526, 12.973], [9.22, 6.415, 13.761], [7.009, 8.111, 7.541], [6.086, 5.632, 4.728], [13.751, 7.723, 12.547], [10.334, 6.276, 9.21]], "Se": [[10.228, 4.077, 7.688], [4.064, 1.292, 2.14], [0.222, 2.652, 10.261], [7.766, 1.233, 2.181], [1.73, 2.108, 6.902], [2.028, 6.969, 2.819], [13.63, 14.024, 11.192], [2.476, 4.74, 2.117], [4.172, 13.766, 6.802], [3.225, 12.033, 3.311], [11.97, 0.243, 5.726], [6.035, 1.879, 5.941], [9.226, 7.112, 1.392], [10.514, 3.511, 0.352], [13.151, 3.345, 9.271], [12.304, 5.52, 12.481], [14.345, 3.077, 13.628], [5.895, 13.064, 1.357], [13.715, 9.668, 5.763], [1.061, 0.976, 8.845], [12.119, 10.605, 10.764], [3.013, 14.17, 11.109], [6.573, 6.711, 13.794], [11.152, 13.901, 1.467], [10.053, 12.095, 4.162], [9.571, 7.818, 7.252], [12.726, 6.223, 6.69], [5.249, 2.12, 8.204], [13.496, 5.944, 4.407], [6.019, 2.18, 11.997], [2.314, 6.913, 6.465], [12.933, 8.664, 9.572], [4.104, 5.085, 0.485], [3.955, 11.969, 8.324], [7.787, 2.679, 13.403], [6.178, 8.703, 0.115], [9.37, 1.404, 10.176], [2.311, 9.166, 5.659], [0.503, 7.002, 14.436], [5.931, 2.551, 1.404], [9.818, 2.735, 12.013], [6.197, 11.565, 9.003], [14.583, 2.285, 4.066], [10.106, 8.803, 13.164], [7.568, 0.105, 6.06], [8.244, 4.418, 4.023], [6.379, 5.63, 7.34], [7.825, 14.292, 0.665], [12.703, 10.773, 14.874], [4.515, 9.85, 5.765], [13.281, 2.16, 6.044], [8.44, 2.902, 8.607], [10.442, 13.493, 8.794], [4.621, 10.372, 11.894], [13.427, 13.758, 2.021], [3.483, 3.495, 7.668], [7.267, 7.926, 4.304], [13.945, 11.361, 1.744], [6.606, 13.723, 12.205], [2.982, 4.35, 13.367], [11.718, 4.894, 3.386], [0.599, 6.291, 11.288], [1.109, 11.516, 13.07], [4.185, 14.5, 0.544], [14.077, 5.411, 8.384], [0.524, 1.811, 0.353], [5.369, 9.139, 3.652], [8.144, 5.756, 10.582], [3.419, 7.069, 8.537], [2.159, 0.618, 12.834], [10.918, 9.998, 3.47], [13.337, 12.007, 5.617], [7.038, 13.561, 9.893]], "Te": [[8.169, 12.038, 13.342], [0.304, 14.344, 14.399], [6.83, 7.933, 10.403], [0.61, 13.147, 6.081], [14.848, 9.343, 8.048], [10.549, 13.094, 12.428], [14.678, 7.642, 1.903], [7.467, 5.19, 1.684], [12.735, 4.624, 0.02], [4.758, 4.397, 11.623], [1.49, 13.846, 3.577], [3.91, 9.13, 14.03], [12.653, 2.639, 2.396], [2.143, 8.159, 10.478], [0.141, 11.884, 10.771], [9.66, 0.783, 4.67], [10.32, 11.048, 7.935], [9.68, 9.648, 10.666], [8.397, 11.552, 6.003], [12.832, 14.359, 8.785], [10.903, 0.255, 14.196], [10.34, 9.902, 1.003], [5.194, 13.171, 4.523]]}}, "notes_on_the_results": {"why_null": "Values of tauc_gap_ev that aren't known to be sound are left out. Values of youngs_modulus_gpa, bulk_modulus_gpa and shear_modulus_gpa that aren't known to be sound are left out."}, "run_times": ["melt and quench on a learned NEP in LAMMPS, and an anneal on PET-MAD-S 1.6, of which only 4 hot melts are used here, 6 runs (98 to 102 atoms): 835 to 1,178 s each on 4 vCPUs (AMD EPYC).", "r²SCAN+rVV10 dynamics in the DFT code, for one of a quench's four stages, 16 runs (98 to 102 atoms): 206 to 347 s each on one H100.", "r²SCAN+rVV10 relaxation, 4 runs (98 to 102 atoms): 143 to 683 s each on 8 vCPUs (AMD EPYC, Intel Xeon).", "r²SCAN optical spectrum and HSE06 levels in the DFT code, 4 runs (98 to 102 atoms): 150 to 195 s each on 16 vCPUs (AMD EPYC).", "r²SCAN+rVV10 elastic constants in the DFT code, with the ions' moves proposed by the learned potential PET-MAD-S 1.6, 4 runs (98 to 102 atoms): 282 to 506 s each on 16 vCPUs (AMD EPYC).", "r²SCAN response to a field in the DFT code, 4 runs (98 to 102 atoms): 20 to 32 s each on one H100.", "r²SCAN+rVV10 force constants in the DFT code, along moves proposed by the learned potential PET-MAD-S 1.6, 4 runs (98 to 102 atoms): 149 to 344 s each on 16 vCPUs (AMD EPYC, Intel Xeon)."]}